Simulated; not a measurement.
{"material": "amorphous SiO₂/largely crystalline HfO₂ with an oxide layer of 50% La and 50% Sm", "family": "dipole layers between amorphous silica and largely crystalline hafnia", "design": {"dopant": "La", "codopant": "Sm", "share": 50}, "added_cations_1e14_per_cm2": {"La": 3.63, "Sm": 3.63}, "method": "Learned potentials made this structure. NEP89 quenched the two films, and PET-MAD relaxed them, and then, with every mass set to 25 u, melted the middle of the stack at 5000 K, held it at 3200 K for 4.5 ps, cooled it to 1400 K in 9 ps and then to 100 K, and relaxed it. r²SCAN in our DFT code at 500 eV (PAW, Γ point, dipole correction) then relaxed it for up to 12 steps, towards 0.12 eV/Å. Atoms tagged 0 stayed where the potentials put them, and those tagged 2 moved as one body. The undoped stacks' and crystalline oxides' values were calculated beforehand in our DFT code, with the same PAW files. A threshold shift is the vacuum step of a blank, which is the same stack with a layer of HfO₂, less this stack's. The learned potential is poor for open 4f shells, so it melted Y in place of Sm, and only the DFT relaxation tells the two apart. There Sm is trivalent, with its 4f electrons held in the core, so their levels are left out of the gap.", "check_against_measurements": "This method missed its check: for six elements, differences between mean shifts were 0.32 V off, where 0.25 was allowed and predicting no change gives 0.44. That supports a large change's direction, and not its size. The other quantities are unchecked. No measured shift was compared for Sm.", "limits": "There is no silicon channel, gate metal or fixed charge, and the layer was put at the interface by hand. The potentials have no explicit long-range electrostatics. PET-MAD's energies favour large dipoles more than r²SCAN's do, so it probably exaggerates differences between layers. The slab's free faces can set its gap. The melt's height is fixed by an assumed volume for each oxide, which the added thickness mostly repeats.", "note": "This is one small glass. Its step scatters from glass to glass by 0.6 to 1.2 V, depending on the layer, so only the mean of many is a prediction. A state's shares are as our DFT code divides it among the atoms, and another division would give other shares.", "caution": "Some of these results are doubtful; see the notes after them.", "zero_of_the_shifts": "The blank only adds HfO₂ to HfO₂, which should shift nothing, yet its vacuum step lies 0.26 ± 0.05 V from that of the stack with no layer, for an unknown cause. So the zero of these shifts is unsure by about that much, and those from the blank were mostly more negative than the measured ones.", "threshold_shift_of_all_cells_V": {"mean": -0.546, "standard_error": 0.072, "cells": 128, "mean_from_the_stack_with_no_layer": -0.282}, "r2SCAN": {"vacuum_step_hafnia_less_silica_eV": -0.752, "slab_gap_eV": 3.976, "highest_filled_state_shares": {"O": 0.95, "Si": 0.0, "Hf": 0.01, "La": 0.01, "Sm": 0.03}, "lowest_empty_state_shares": {"O": 0.4, "Si": 0.0, "Hf": 0.59, "La": 0.01, "Sm": 0.0}, "threshold_shift_V": -0.893, "largest_force_left_eV_per_angstrom": 0.564, "dopants": {"La": {"effective_coordination_number": 5.0, "oxygen_bond_angstrom": 2.423, "share_of_its_oxygens_on_Si": 0.39, "share_of_its_oxygens_on_Hf": 0.44}, "Sm": {"effective_coordination_number": 5.31, "oxygen_bond_angstrom": 2.318, "share_of_its_oxygens_on_Si": 0.25, "share_of_its_oxygens_on_Hf": 0.65}}, "Si_O_Si_bridges": 45, "oxygens_on_one_Si": 6, "O_O_bonds": 0}, "structure_from_the_learned_potentials": {"cell_angstrom": [10.5, 10.5, 30.0], "elements": "O O O O O O Si Si Si O O O Si O Si Si Si Si O O O O O Si O O O Si O O Si O O O Si O O O Si O O Si O O O O O Si Si O Si O O O O O Si O O Si O Si O Si Si Si O O Si O O O O Hf Hf O Hf Hf O O Hf O O O Hf O O O O O O O Hf O Hf O O O O O Hf Hf O O O Hf Hf Hf O Hf O Hf O O O Hf O Hf O O O O O Hf O O O O O Hf O O Hf O Hf O O O Hf O O Hf Hf O O O La O La Sm O O O La O O O Sm Sm Sm La O O O", "tags": "11001100000011010001100001110101101101101100000100001011100001010101011112222112122221212122212121222122211211112112121221211112221211111111221211111111111111111111", "positions_angstrom": [[9.841, 7.84, 14.333], [2.902, 5.151, 10.67], [2.245, 6.961, 6.24], [9.739, 0.756, 5.453], [10.442, 1.272, 10.898], [4.032, 0.064, 10.203], [4.377, 3.445, 7.021], [8.325, 4.834, 6.801], [2.793, 5.748, 7.168], [3.972, 4.904, 6.389], [1.731, 2.239, 9.091], [9.006, 8.667, 5.781], [3.711, 0.222, 11.774], [3.919, 9.476, 12.819], [6.05, 4.673, 9.029], [6.473, 0.748, 12.227], [5.438, 9.182, 6.857], [8.047, 7.608, 6.578], [8.058, 1.578, 7.224], [0.623, 5.246, 12.182], [3.762, 7.47, 11.194], [2.16, 9.079, 7.99], [0.265, 2.458, 7.029], [9.608, 6.411, 8.812], [4.755, 3.789, 8.581], [6.985, 3.956, 10.159], [10.464, 9.81, 12.738], [0.65, 10.409, 11.419], [3.973, 8.956, 6.182], [8.668, 4.395, 12.196], [6.451, 1.424, 7.101], [7.333, 2.104, 12.015], [2.9, 4.653, 13.329], [10.213, 9.863, 7.66], [9.868, 4.876, 11.224], [10.314, 3.733, 10.178], [1.187, 9.284, 5.582], [5.423, 5.957, 9.807], [2.112, 4.57, 11.955], [9.506, 5.06, 7.914], [9.375, 6.15, 10.378], [3.335, 7.908, 12.742], [5.422, 9.258, 8.5], [1.712, 4.614, 7.64], [3.032, 2.526, 6.907], [6.487, 8.022, 6.451], [5.645, 2.652, 6.389], [3.845, 6.32, 10.033], [9.346, 2.083, 6.363], [3.34, 6.514, 8.48], [2.411, 8.58, 6.454], [6.914, 4.845, 7.648], [7.192, 7.012, 15.705], [8.411, 7.38, 8.187], [0.65, 9.405, 10.156], [6.848, 10.442, 13.535], [0.854, 2.512, 10.425], [0.404, 7.352, 8.583], [8.251, 6.157, 5.864], [1.647, 2.975, 7.662], [6.047, 0.08, 6.298], [0.607, 8.69, 13.789], [5.942, 1.275, 8.634], [7.213, 3.701, 11.754], [10.173, 9.781, 6.039], [5.509, 10.491, 9.534], [8.738, 3.546, 5.88], [2.131, 0.444, 11.847], [0.667, 8.96, 8.604], [6.186, 4.352, 12.767], [6.505, 10.385, 10.826], [1.849, 3.008, 11.607], [5.397, 7.019, 19.777], [2.067, 4.424, 23.015], [9.064, 4.418, 23.021], [0.315, 0.283, 22.723], [0.32, 7.008, 24.116], [7.25, 7.99, 20.282], [3.648, 9.19, 18.764], [7.318, 5.533, 22.736], [7.438, 2.953, 20.439], [7.318, 0.284, 22.73], [5.569, 5.864, 24.547], [0.299, 3.004, 22.532], [3.816, 1.755, 24.116], [7.471, 9.289, 18.805], [2.065, 0.615, 24.533], [4.671, 4.37, 15.84], [5.564, 3.052, 24.5], [2.08, 9.443, 20.888], [2.075, 8.308, 24.479], [3.834, 8.257, 22.528], [0.311, 1.756, 24.115], [0.017, 5.38, 15.932], [3.825, 7.01, 24.115], [0.338, 4.298, 18.774], [9.07, 8.305, 24.493], [5.633, 1.943, 17.109], [2.071, 5.868, 24.539], [2.058, 3.054, 24.482], [5.57, 9.669, 23.011], [9.006, 0.238, 19.154], [9.066, 0.61, 24.541], [3.819, 0.284, 22.721], [5.575, 8.306, 24.491], [0.334, 8.195, 20.381], [3.73, 2.761, 16.798], [5.57, 4.419, 23.024], [5.619, 9.357, 20.871], [3.696, 2.908, 20.406], [2.029, 4.221, 20.848], [7.528, 2.368, 17.245], [5.561, 0.609, 24.539], [0.371, 9.716, 18.942], [0.298, 6.788, 18.858], [7.314, 1.756, 24.123], [9.115, 1.65, 20.731], [9.066, 9.669, 23.014], [3.396, 3.83, 18.632], [9.073, 5.862, 24.545], [3.824, 3.005, 22.535], [9.07, 4.259, 20.863], [3.822, 5.532, 22.731], [2.256, 0.156, 19.087], [7.15, 1.412, 19.213], [5.569, 3.736, 20.795], [8.514, 3.4, 15.857], [9.057, 3.053, 24.499], [7.312, 3.002, 22.538], [2.068, 9.673, 23.008], [9.1, 9.438, 20.829], [0.316, 5.53, 22.73], [3.911, 8.159, 20.447], [4.157, 1.177, 19.627], [0.211, 2.839, 20.307], [8.276, 0.53, 17.006], [1.832, 1.703, 20.324], [2.05, 3.599, 16.087], [9.135, 5.621, 19.232], [9.049, 6.948, 20.715], [0.314, 8.255, 22.53], [7.322, 7.009, 24.122], [2.03, 5.529, 19.05], [7.324, 8.254, 22.533], [2.8, 0.856, 17.256], [10.157, 1.859, 18.446], [5.572, 6.555, 17.288], [5.396, 9.336, 16.442], [8.708, 5.678, 14.697], [0.08, 3.334, 16.751], [3.067, 6.335, 17.545], [7.86, 3.887, 18.64], [4.839, 1.321, 12.314], [7.556, 9.313, 15.427], [2.264, 6.93, 20.439], [7.589, 6.633, 18.601], [3.896, 1.71, 14.978], [3.528, 10.134, 15.436], [4.601, 3.422, 13.861], [5.565, 10.454, 18.449], [2.26, 5.904, 15.38], [1.562, 9.298, 14.945], [1.684, 7.856, 12.801], [3.858, 7.258, 14.1]]}, "structure_after_r2SCAN": {"cell_angstrom": [10.5, 10.5, 30.0], "elements": "O O O O O O Si Si Si O O O Si O Si Si Si Si O O O O O Si O O O Si O O Si O O O Si O O O Si O O Si O O O O O Si Si O Si O O O O O Si O O Si O Si O Si Si Si O O Si O O O O Hf Hf O Hf Hf O O Hf O O O Hf O O O O O O O Hf O Hf O O O O O Hf Hf O O O Hf Hf Hf O Hf O Hf O O O Hf O Hf O O O O O Hf O O O O O Hf O O Hf O Hf O O O Hf O O Hf Hf O O O La O La Sm O O O La O O O Sm Sm Sm La O O O", "tags": "11001100000011010001100001110101101101101100000100001011100001010101011112222112122221212122212121222122211211112112121221211112221211111111221211111111111111111111", "positions_angstrom": [[9.918, 7.358, 13.874], [2.949, 5.121, 10.599], [2.245, 6.961, 6.24], [9.739, 0.756, 5.453], [10.434, 1.306, 10.915], [4.006, 0.082, 10.18], [4.377, 3.445, 7.021], [8.325, 4.834, 6.801], [2.793, 5.748, 7.168], [3.972, 4.904, 6.389], [1.731, 2.239, 9.091], [9.006, 8.667, 5.781], [3.688, 0.219, 11.757], [3.902, 9.455, 12.769], [6.05, 4.673, 9.029], [6.471, 0.703, 12.195], [5.438, 9.182, 6.857], [8.047, 7.608, 6.578], [8.058, 1.578, 7.224], [0.671, 5.229, 12.119], [3.857, 7.449, 11.163], [2.16, 9.079, 7.99], [0.265, 2.458, 7.029], [9.608, 6.411, 8.812], [4.755, 3.789, 8.581], [6.991, 3.92, 10.118], [10.368, 9.747, 12.646], [0.616, 10.419, 11.398], [3.973, 8.956, 6.182], [8.738, 4.274, 12.096], [6.451, 1.424, 7.101], [7.342, 2.043, 11.94], [2.944, 4.746, 13.253], [10.213, 9.863, 7.66], [9.913, 4.858, 11.174], [10.383, 3.751, 10.109], [1.187, 9.284, 5.582], [5.461, 5.971, 9.78], [2.164, 4.572, 11.893], [9.506, 5.06, 7.914], [9.377, 6.138, 10.372], [3.333, 7.886, 12.667], [5.422, 9.258, 8.5], [1.712, 4.614, 7.64], [3.032, 2.526, 6.907], [6.487, 8.022, 6.451], [5.645, 2.652, 6.389], [3.884, 6.314, 10.006], [9.346, 2.083, 6.363], [3.34, 6.514, 8.48], [2.411, 8.58, 6.454], [6.914, 4.845, 7.648], [6.94, 7.034, 15.333], [8.411, 7.38, 8.187], [0.638, 9.44, 10.126], [6.834, 10.418, 13.508], [0.878, 2.515, 10.426], [0.404, 7.352, 8.583], [8.251, 6.157, 5.864], [1.647, 2.975, 7.662], [6.047, 0.08, 6.298], [0.496, 8.484, 13.509], [5.942, 1.275, 8.634], [7.252, 3.635, 11.696], [10.173, 9.781, 6.039], [5.491, 10.491, 9.526], [8.738, 3.546, 5.88], [2.1, 0.422, 11.848], [0.667, 8.96, 8.604], [6.301, 4.342, 12.746], [6.483, 10.335, 10.802], [1.899, 2.999, 11.592], [5.032, 7.278, 19.181], [1.762, 4.504, 22.515], [8.76, 4.497, 22.521], [0.011, 0.362, 22.223], [0.016, 7.087, 23.616], [7.016, 8.057, 19.735], [3.131, 9.428, 18.29], [7.014, 5.613, 22.236], [7.15, 3.063, 19.92], [7.014, 0.364, 22.23], [5.265, 5.943, 24.047], [-0.005, 3.084, 22.032], [3.512, 1.834, 23.616], [7.32, 9.357, 18.2], [1.761, 0.694, 24.033], [5.103, 3.843, 15.944], [5.259, 3.132, 24.0], [1.698, 9.531, 20.407], [1.771, 8.387, 23.979], [3.53, 8.336, 22.028], [0.007, 1.835, 23.615], [-0.457, 5.15, 15.767], [3.52, 7.089, 23.615], [0.055, 4.219, 18.327], [8.766, 8.384, 23.993], [5.285, 1.291, 16.403], [1.766, 5.947, 24.039], [1.754, 3.134, 23.982], [5.266, 9.749, 22.511], [8.734, 0.38, 18.688], [8.762, 0.689, 24.041], [3.515, 0.364, 22.221], [5.27, 8.385, 23.991], [-0.001, 8.187, 19.872], [3.427, 2.556, 16.643], [5.265, 4.498, 22.524], [5.283, 9.505, 20.375], [3.402, 3.092, 19.918], [1.737, 4.33, 20.363], [6.905, 2.528, 16.659], [5.257, 0.689, 24.039], [-0.031, 9.63, 18.437], [-0.025, 6.787, 18.316], [7.01, 1.835, 23.623], [8.809, 1.79, 20.186], [8.761, 9.748, 22.514], [3.211, 4.125, 18.216], [8.769, 5.942, 24.045], [3.52, 3.085, 22.034], [8.784, 4.349, 20.349], [3.518, 5.611, 22.231], [1.652, 0.354, 18.648], [6.739, 1.536, 18.738], [5.289, 3.859, 20.319], [8.079, 3.293, 15.277], [8.753, 3.132, 23.999], [7.008, 3.082, 22.038], [1.764, 9.753, 22.508], [8.739, 9.511, 20.342], [0.012, 5.61, 22.23], [3.5, 8.303, 19.932], [3.724, 1.653, 18.562], [0.029, 2.914, 19.931], [8.31, 1.015, 16.718], [1.719, 1.778, 20.137], [1.907, 3.691, 15.853], [8.848, 5.618, 18.656], [8.761, 6.999, 20.166], [0.01, 8.334, 22.03], [7.018, 7.089, 23.622], [1.703, 5.571, 18.501], [7.02, 8.333, 22.033], [2.043, 0.948, 16.742], [10.449, 1.627, 18.283], [5.156, 6.524, 16.807], [5.149, 8.984, 16.269], [8.282, 5.513, 14.392], [-0.166, 2.966, 16.298], [2.654, 6.453, 16.988], [7.594, 3.909, 18.067], [4.851, 1.293, 12.27], [7.279, 9.279, 15.484], [1.94, 7.007, 19.881], [7.253, 6.654, 18.168], [3.459, 1.653, 14.698], [3.244, 9.999, 15.313], [4.576, 3.324, 13.813], [5.225, 10.393, 18.168], [1.585, 6.019, 14.996], [1.315, 8.95, 14.815], [1.692, 7.865, 12.504], [3.707, 7.256, 14.079]]}, "notes_on_the_results": {"known_limit": "Where our DFT code holds a lanthanide's 4f shell in the core, it uses pslibrary's PAW files with an added f projector. That projector was set by agreement with VASP, so a repeat in VASP isn't wholly independent. "}, "run_times": ["melt and quench of 2 cells with the learned potential PET-MAD, 64 runs (164 atoms): 2,513 to 6,662 s each on 4 vCPUs (AMD EPYC, Intel Xeon).", "r²SCAN relaxation in our DFT code, 128 runs (164 atoms): 166 to 1,082 s each on 16 vCPUs (AMD EPYC, Intel Xeon).", "HSE06 single point in our DFT code, 4 runs (164 atoms): 564 to 1,004 s each on 16 vCPUs (AMD EPYC, Intel Xeon)."]}